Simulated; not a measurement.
{"formula": "MnFe2CoP2", "space_group": "Pmc2_1", "property": "relaxed structure and formation energy", "method": {"name": "r²SCAN", "program": "dft", "known_error": "On magnetic metals in our tests, it missed measured formation enthalpies by 0.08 eV per atom and volumes by 2% on average. Its competing phases and elements may have used any of our builds. Put on one zero, their energies agreed within 0.13 meV per atom in nine of ten, but about one magnetic run in fifty ended in another state."}, "notes": ["A learned potential took the relaxation's first steps, and DFT finished it. No distortion of lower symmetry was looked for, except any that an order of spins or orbitals brings, so the crystal may be unstable against one.", "The hull is built from a list of measured and predicted phases of these elements, in the same method. Most of those were relaxed by a learned potential and then loosely by DFT, which in a few left the potential's cell as it was.", "In our tests the cohesive energies of 22 transition metals missed by 0.4 eV per atom on average, and a compound carries its elements' errors in proportion.", "The states at the Fermi level are averaged over about 0.1 eV.", "A label such as Fe1 counts that element's sites, in the structure's order.", "Our list of phases has no other structure of this formula, so none was compared.", "r²SCAN puts the magnetic metals Cr, Fe and Co too low in energy beside many of their compounds, so one that has been made can seem unstable, most of all where that element is among its competing phases. In our tests, the formation energies of CoSb, Co₂P, Zr₂Co, HfCo₂, FeGe, FeSi and Cr₃Si lay about 0.1 to 0.2 eV per atom above measured ones, but those of Pt's alloys with Cr or Fe (CrPt₃, FePt, FePt₃ and Fe₃Pt) lay about as far below.", "r²SCAN can give a metal moments that are too large, or that the real one lacks, and can choose the wrong order."], "values": {"formation_energy_eV_per_atom": -0.487, "energy_above_hull_meV_per_atom": 0, "cohesive_energy_eV_per_atom": 4.5, "band_gap_eV": 0.0, "states_at_fermi_level_per_eV_per_atom": 0.17, "unenhanced_sommerfeld_coefficient_mJ_per_K2_per_mol_of_atoms": 0.4, "density_g_per_cm3": 7.12, "volume_Å3_per_atom": 11.17, "magnetic_order": "ferromagnetic", "kind_of_order_is_decided_in_this_method": true, "net_moment_μB_per_formula_unit": 6.15, "dimensions_of_bonding": 3, "is_polar": true, "nearest_neighbours_Å": {"Co–P": 2.15, "Fe–P": 2.18, "Mn–P": 2.42}, "neighbours": {"Mn": "5 P (1 at 2.42, 2 at 2.47 and 2 at 2.51 Å), 6 Fe (2 at 2.67, 2 at 2.71 and 2 at 2.79 Å) and 2 Co at 2.72 and 2.74 Å", "Fe1": "4 P (3 at 2.18 and 1 at 2.23 Å), 2 Co at 2.57 Å, 4 Mn (2 at 2.67 and 2 at 2.71 Å) and 2 Fe at 2.69 and 2.74 Å [FeP₄ tetrahedron, angles 100 to 117°]", "Fe2": "5 P (1 at 2.42, 2 at 2.49 and 2 at 2.50 Å), 4 Co (2 at 2.65 and 2 at 2.68 Å), 2 Fe at 2.69 and 2.74 Å and 2 Mn at 2.79 Å", "Co": "4 P (1 at 2.15, 2 at 2.20 and 1 at 2.23 Å), 6 Fe (2 at 2.57, 2 at 2.65 and 2 at 2.68 Å) and 2 Mn at 2.72 and 2.74 Å [CoP₄ tetrahedron, angles 101 to 118°]", "P1": "2 Co at 2.15 and 2.23 Å, 6 Fe (2 at 2.18, 2 at 2.49 and 2 at 2.50 Å) and 1 Mn at 2.42 Å", "P2": "3 Fe (1 at 2.18, 1 at 2.23 and 1 at 2.42 Å), 2 Co at 2.20 Å and 4 Mn (2 at 2.47 and 2 at 2.51 Å)"}, "shortest_distances_of_other_pairs_Å": {"Mn–Mn": 3.17, "Co–Co": 3.44}, "lowest_mixture_of_other_formulas": [{"formula": "FeCoP", "space_group": "Pnma", "share_of_atoms": 0.5, "formation_energy_eV_per_atom": -0.432, "structure_is_from": "the Materials Project"}, {"formula": "MnFeP", "space_group": "P-62m", "share_of_atoms": 0.5, "formation_energy_eV_per_atom": -0.536, "structure_is_by_analogy": true}], "energy_above_that_mixture_meV_per_atom": -3}, "structure": {"cell": {"a": 3.437, "b": 6.572, "c": 5.936}, "sites": [["Mn", "2a", 0, 0.0848, 0], ["Fe", "2b", 0.5, 0.1872, 0.3345], ["Fe", "2b", 0.5, 0.4168, 0.9493], ["Co", "2a", 0, 0.3179, 0.6212], ["P", "2a", 0, 0.3758, 0.2509], ["P", "2b", 0.5, 0.1235, 0.7038]], "relaxed_in": "r²SCAN", "before_relaxation": {"source": "a calculated one, made by putting other elements into a structure from the Materials Project or the Crystallography Open Database and relaxing it with the learned potential PET-OMat", "space_group": "Pmc2_1", "cell": {"a": 3.514, "b": 6.574, "c": 5.788}, "sites": [["Mn", "2a", 0, 0.0803, 0], ["Fe", "2b", 0.5, 0.1871, 0.324], ["Fe", "2b", 0.5, 0.4163, 0.9366], ["Co", "2a", 0, 0.3173, 0.6129], ["P", "2a", 0, 0.3743, 0.2361], ["P", "2b", 0.5, 0.1292, 0.7042]]}}, "notes_on_the_results": {"notes": ["Through its 5 P, Mn shares edges with 4 Mn, 6 Fe and 2 Co, and corners with 4 Mn (Mn–P–Mn 140°), 6 Fe and 6 Co. Through its 4 P, Fe1 shares edges with 4 Mn, 2 Fe and 2 Co, and corners with 2 Mn, 10 Fe (Fe–P–Fe 104 to 140°) and 4 Co. Through its 5 P, Fe2 shares edges with 2 Mn, 6 Fe and 4 Co, and corners with 4 Mn, 10 Fe (Fe–P–Fe 116 to 140°) and 2 Co. Through its 4 P, Co shares edges with 2 Mn and 6 Fe, and corners with 6 Mn, 6 Fe and 4 Co (Co–P–Co 103 to 121°).", "The formation energy is relative to antiferromagnetic δ-Mn (lower in r²SCAN than its usual form), ferromagnetic bcc Fe, ferromagnetic fcc Co (lower in r²SCAN than its usual form) and black P (measured enthalpies usually start from red P or else from white P, which lies higher).", "It has no gap, as the valence and conduction bands overlap, by at least 0.53 eV."]}, "run_times": {"relaxation_and_ground_state": ["The learned potential PET-OMat, first guess at the structure, which DFT may not use (12 atoms): 15 s on 4 vCPUs (AMD EPYC).", "r²SCAN single point, 6 runs (spin-polarised): from 16 s (12 atoms, 72 k-points) to 82 s (12 atoms, 320 k-points, light settings) on 4 vCPUs (AMD EPYC), summing to 3.9 min.", "r²SCAN single point, 37 runs (spin-polarised): from 16 s (12 atoms, 320 k-points, light settings) to 89 s (24 atoms, 160 k-points, light settings) on 16 vCPUs, summing to 20 min.", "r²SCAN relaxation, 7 runs (spin-polarised): from 32 s (12 atoms, 320 k-points, 6 steps) to 1.9 min (24 atoms, 140 k-points, 7 steps) on 16 vCPUs, summing to 6.3 min.", "r²SCAN single point (12 atoms, 320 k-points, spin-polarised, light settings): 2.6 min on 16 vCPUs (AMD EPYC).", "r²SCAN single point with band energies, 7 runs (12 atoms, 660 k-points, spin-polarised): from 29 s (bands at 22 k-points) to 63 s (bands at 282 k-points) on 16 vCPUs (AMD EPYC), summing to 4.6 min.", "Together these used 9.2 vCPU-hours."]}}